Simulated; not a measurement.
{"formula": "FeRu5Ga4", "space_group": "P4/mmm", "property": "Mössbauer parameters", "of": {"nucleus": "99Ru"}, "method": {"name": "r²SCAN", "program": "dft", "known_error": "In our tests its isomer shifts missed 11 measured ones by 0.06 mm/s on average, of a range of 1.9."}, "notes": ["The parameters are for atoms at rest. Velocities are for the γ ray of 89.4 keV. The coupling is eQVzz, for the excited level's tabulated quadrupole moment Q of +231 mb (Stone, IAEA, INDC(NDS)-0833, 2021). A site's number counts its element's sites in the structure's order.", "The hyperfine field rests on the calculated magnetic order, leaves out its orbital and dipolar parts, which can be as large, and isn't given as a value. In our tests on two oxides, with parallel spins, it was 0.9 and 2.9 times the measured one.", "The isomer shift is against Ru metal, from the density at the nucleus by a straight line that is fitted to the measured shifts of 11 sites. Four of those are complex ions, which we calculated in salts of our own choice. We haven't compared this nucleus's calculated couplings with measured ones.", "The gradients are those of the magnetic state, whose order, uneven filling of the orbitals or slight distortion can give a site a gradient or an asymmetry that the structure's symmetry forbids.", "The remaining notes are on the crystal's structure and ground state.", "r²SCAN puts the magnetic metals Cr, Fe and Co too low in energy beside many of their compounds, so one that has been made can seem unstable, most of all where that element is among its competing phases.", "r²SCAN can give a metal moments that are too large, or that the real one lacks, and can choose the wrong order."], "caution": "Some of these results are doubtful; see the notes after them.", "values": {"sites": {"Ru1": {"isomer_shift_mm_per_s": -0.58, "quadrupole_coupling_mm_per_s": -0.01, "contact_hyperfine_field_T": null}, "Ru2": {"isomer_shift_mm_per_s": -0.36, "quadrupole_coupling_mm_per_s": -0.2, "Vzz_1e21_V_per_m2": -2.55, "asymmetry": 0.38, "Vzz_axis": "at 40° to its shortest bond (to Fe)", "contact_hyperfine_field_T": null}, "Ru3": {"isomer_shift_mm_per_s": -0.58, "quadrupole_coupling_mm_per_s": 0.03, "contact_hyperfine_field_T": null}}, "mean_isomer_shift_mm_per_s": -0.49}, "structure": {"cell": {"a": 2.99, "c": 14.953}, "sites": [["Fe", "1a", 0, 0, 0], ["Ru", "1d", 0.5, 0.5, 0.5], ["Ru", "2h", 0.5, 0.5, 0.0973], ["Ru", "2h", 0.5, 0.5, 0.2985], ["Ga", "2g", 0, 0, 0.1991], ["Ga", "2g", 0, 0, 0.3995]], "relaxed_in": "r²SCAN", "starting_structure": "a calculated one from the Alexandria database"}, "ground_state": {"method": "r²SCAN", "program": "dft", "energy_above_hull_meV_per_atom": 24, "magnetic_order": "antiferromagnetic"}, "notes_on_the_results": {"notes": ["At Ru1, a coarser mesh of k-points changes the quadrupole coupling by 0.01 mm/s.", "So its gradient, in 10²¹ V/m², isn't given as a value: Vzz = −0.178 at right angles to c and η = 0.22.", "At Ru1 the calculation gives a contact hyperfine field of size 0.1 T.", "At Ru2 the calculation gives a contact hyperfine field of size 13.1 T.", "At Ru3, a coarser mesh of k-points changes the quadrupole coupling by 0.02 mm/s.", "So its gradient, in 10²¹ V/m², isn't given as a value: Vzz = +0.34 at 45° to its shortest bond (to Ga) and η = 0.03.", "At Ru3 the calculation gives a contact hyperfine field of size 2.4 T.", "By Löwdin's projections, Ru1's d orbitals hold 7.53 electrons, and dxy + dx²−y² − (dxz + dyz)/2 − dz² is +0.01, with z along the axis of Vzz; Ru2's d orbitals hold 7.48 electrons, and dxy + dx²−y² − (dxz + dyz)/2 − dz² is −0.05, with z along the axis of Vzz; Ru3's d orbitals hold 7.53 electrons, and dxy + dx²−y² − (dxz + dyz)/2 − dz² is 0.00, with z along the axis of Vzz. These counts move charge from anions to cations, so they compare only between sites with like neighbours, and to about 0.03 electron. A positive imbalance makes Vzz more positive, but uneven p orbitals, which aren't counted, often outweigh it."]}, "run_times": {"this_property": ["r²SCAN single point with electric field gradients, 2 runs (40 atoms, spin-polarised): 70 s (112 k-points) and 2.3 min (210 k-points) on 16 vCPUs (AMD EPYC).", "r²SCAN single point (40 atoms, 180 k-points, spin-polarised): 95 s on 16 vCPUs (AMD EPYC).", "Together these used 81 vCPU-minutes."]}}